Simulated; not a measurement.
{"formula": "K3NaAg2P2", "space_group": "Pm", "property": "relaxed structure and formation energy", "method": {"name": "r²SCAN+rVV10", "program": "dft"}, "notes": ["A learned potential took the relaxation's first steps, and DFT finished it. No distortion of lower symmetry was looked for, except any that an order of spins or orbitals brings, so the crystal may be unstable against one.", "The hull is built from a list of measured and predicted phases of these elements, in the same method. Most of those were relaxed by a learned potential and then loosely by DFT, which in a few left the potential's cell as it was.", "In our tests the cohesive energies of 22 transition metals missed by 0.4 eV per atom on average, and a compound carries its elements' errors in proportion.", "A label such as K1 counts that element's sites, in the structure's order.", "The formation energy is relative to bcc K, bcc Na, fcc Ag and black P (measured enthalpies usually start from red P or else from white P, which lies higher).", "Our list of phases has no other structure of this formula, so none was compared.", "The gap in r²SCAN+rVV10 is typically 20 to 30% too narrow, by our tests."], "values": {"formation_energy_eV_per_atom": -0.412, "energy_above_hull_meV_per_atom": 19, "cohesive_energy_eV_per_atom": 2.58, "band_gap_eV": 1.28, "gap_is_direct": false, "least_direct_gap_eV": 1.49, "density_g_per_cm3": 3.32, "volume_Å3_per_atom": 26.12, "magnetic_order": "none", "dimensions_of_bonding": 3, "is_polar": true, "nearest_neighbours_Å": {"Ag–P": 2.44, "Na–P": 3.04, "K–P": 3.21, "K–K": 3.24, "K–Na": 3.28}, "neighbours": {"K1": "4 K (1 at 3.24, 2 at 3.68 and 1 at 4.00 Å), 4 P (1 at 3.28, 1 at 3.33 and 2 at 3.51 Å), 4 Ag at 3.54 Å and 2 Na at 3.65 Å", "K2": "4 P (1 at 3.21, 1 at 3.30 and 2 at 3.33 Å), 4 K (1 at 3.24, 2 at 3.59 and 1 at 4.00 Å), 4 Ag (2 at 3.53 and 2 at 3.64 Å) and 2 Na at 3.59 Å", "K3": "2 Na at 3.28 and 3.90 Å, 4 P (1 at 3.34, 1 at 3.38 and 2 at 3.44 Å), 4 Ag (2 at 3.48 and 2 at 3.54 Å) and 4 K (2 at 3.59 and 2 at 3.68 Å)", "Na": "4 P (1 at 3.04, 2 at 3.34 and 1 at 3.53 Å), 6 K at 3.28 to 3.90 Å and 4 Ag (2 at 3.39 and 2 at 3.70 Å)", "Ag": "2 P at 2.44 Å (177° apart), 2 Ag at 2.88 and 2.89 Å, 1 Na at 3.39 Å and 6 K at 3.48 to 3.64 Å", "P1": "2 Ag at 2.44 Å (72° apart), 6 K at 3.21 to 3.44 Å and 2 Na at 3.34 Å", "P2": "2 Ag at 2.44 Å (73° apart), 2 Na at 3.04 and 3.53 Å and 6 K at 3.33 to 3.51 Å"}, "lowest_mixture_of_other_formulas": [{"formula": "K2AgP", "space_group": "Cmcm", "share_of_atoms": 0.75, "formation_energy_eV_per_atom": -0.438, "structure_is_from": "the Materials Project"}, {"formula": "Na2AgP", "space_group": "Cmcm", "share_of_atoms": 0.25, "formation_energy_eV_per_atom": -0.41, "structure_is_by_analogy": true}], "energy_above_that_mixture_meV_per_atom": 19}, "structure": {"cell": {"a": 6.013, "b": 5.771, "c": 6.166, "beta": 102.46}, "sites": [["K", "1a", 0, 0, 0], ["K", "1a", 0.3503, 0, 0.6671], ["K", "1b", 0.0781, 0.5, 0.3795], ["Na", "1b", 0.7116, 0.5, 0.7045], ["Ag", "2c", 0.544, 0.2498, 0.1976], ["P", "1a", 0.7968, 0, 0.461], ["P", "1b", 0.3053, 0.5, 0.9238]], "relaxed_in": "r²SCAN+rVV10", "before_relaxation": {"source": "a calculated one from the Open Quantum Materials Database", "space_group": "Pm", "cell": {"a": 6.162, "b": 5.906, "c": 6.177, "beta": 102.62}, "sites": [["K", "1a", 0, 0, 0], ["K", "1a", 0.3547, 0, 0.6674], ["K", "1b", 0.0774, 0.5, 0.3819], ["Na", "1b", 0.7029, 0.5, 0.7093], ["Ag", "2c", 0.5485, 0.25, 0.1996], ["P", "1a", 0.7989, 0, 0.4604], ["P", "1b", 0.3105, 0.5, 0.9287]]}}, "notes_on_the_results": {"notes": ["Through its 4 P, Na shares corners with 4 Na (Na–P–Na 119 to 132°). That count leaves out K and Ag.", "No moments survive from a start with parallel spins.", "The band gap is indirect, from the zone-boundary point k = (0.5, 0, −0.5) to Γ. The least direct gap lies at Γ. Here k is in the reciprocal axes of the conventional cell."], "on_the_method": {"known_error": "On compounds with a large volume per atom in our tests, it missed measured formation enthalpies by 0.06 eV per atom and volumes by 1.7% on average. Its competing phases and elements may have used any of our builds. Put on one zero, their energies agreed within 0.13 meV per atom in nine of ten, but about one magnetic run in fifty ended in another state."}}, "run_times": {"relaxation_and_ground_state": ["The learned potential PET-MAD, first guess at the structure, which DFT may not use (8 atoms): 12 s on 4 vCPUs (Intel Xeon).", "r²SCAN+rVV10 single point, 2 runs (8 atoms): 12 s (40 k-points, spin-polarised) and 19 s (180 k-points) on 4 vCPUs (Intel Xeon).", "r²SCAN+rVV10 relaxation (8 atoms, 40 k-points, 6 steps): 22 s on 4 vCPUs (Intel Xeon).", "r²SCAN+rVV10 single point with band energies (8 atoms, 40 k-points, bands at 111 k-points): 8 s on 16 vCPUs (Intel Xeon).", "r²SCAN+rVV10 single point with band energies (8 atoms, 40 k-points, bands at 10 k-points): 9 s on 4 vCPUs (Intel Xeon).", "Together these used 7.1 vCPU-minutes."]}}